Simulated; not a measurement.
{"formula": "TeBr4", "space_group": "C2/c", "property": "orbital make-up of the electronic states", "method": {"name": "r²SCAN+rVV10, with Löwdin's projections of the states", "program": "our DFT code", "known_error": "In our tests on 61 crystals, our DFT code and VASP agreed within 0.05 eV on a centre and 1 point on a share nine times in ten, but another choice of orbitals often changes a share by 10 to 60% of itself, and typically moves a centre by 0.1 eV, or by 0.3 for an early metal's d and 0.7 for a metal's p."}, "notes": ["Our DFT code projects the states on free atoms' orbitals, made orthogonal by Löwdin's method, and our own script averages over energy, so counts and shares are approximate.", "A shell's centre is the mean energy of the middle 80% of its filled states, over all its element's atoms, and its marks are the means around their 10% and 90% points. Its count includes its share of the bonds, so a formally empty shell has one too.", "Energies are from the valence-band top, and states are counted down to −17 eV. A shell may have gaps between its marks, so its centre is a mean and needn't be a level. Weight in a distant band can pull a mark far out, and the centre too.", "The shares of the highest filled and the lowest empty state are means over any states that are degenerate with them. Those within 0.3 eV can differ, since a flatter band nearby can outweigh that state.", "The rest of the states lies in shells that aren't named, such as most elements' outer s, or in no orbital, as between the atoms.", "These states are calculated without spin–orbit coupling, which would split Br 4p and Te 5p.", "The remaining notes are on the crystal's structure and ground state.", "The gap of a halide in r²SCAN+rVV10 is typically 25 to 35% too narrow, by our tests.", "With spin–orbit coupling a gap in r²SCAN+rVV10 is usually too narrow, so it needn't be nearer the real one than the gap without."], "values": {"filled_shells": {"Te 5s": {"electrons_per_atom": 2.0, "centre_eV": -10.96, "lower_mark_eV": -15.4, "upper_mark_eV": -2.6}, "Te 5p": {"electrons_per_atom": 2.9, "centre_eV": null, "lower_mark_eV": null, "upper_mark_eV": -3.4}, "Br 4p": {"electrons_per_atom": 5.3, "centre_eV": -1.63, "lower_mark_eV": -4.3, "upper_mark_eV": -0.5}}, "shares_within_0.3_eV_of_the_valence_band_top_percent": {"Br 4p": 87, "Te 5s": 11, "Te 5p": 2, "the rest": 1}, "shares_within_0.3_eV_of_the_conduction_band_bottom_percent": {"Te 5p": 51, "Br 4p": 43, "the rest": 6}, "shares_of_the_highest_filled_state_percent": {"Br 4p": 86, "Te 5s": 13, "Te 5p": 1, "the rest": 1}, "shares_of_the_lowest_empty_state_percent": {"Te 5p": 53, "Br 4p": 42, "the rest": 4}}, "structure": {"cell": {"a": 12.484, "b": 7.832, "c": 6.833, "beta": 90.17}, "sites": [["Te", "4e", 0, 0.1582, 0.25], ["Br", "8f", 0.1242, 0.3733, 0.096], ["Br", "8f", 0.1295, 0.1308, 0.5726]], "relaxed_in": "r²SCAN+rVV10", "starting_structure": "a calculated one from the Open Quantum Materials Database"}, "ground_state": {"method": "r²SCAN+rVV10", "program": "our DFT code", "energy_above_hull_meV_per_atom": 0, "magnetic_order": "none"}, "notes_on_the_results": {"notes": ["Part of Te 5p lies far down, among the s bands, which pull its lower mark down to −11.7 eV, and can pull its centre too, which comes out at −4.78 eV, so neither is given as a value."]}, "run_times": {"this_property": ["Our DFT code, r²SCAN+rVV10 single point with density of states (10 atoms, 4×4×4 k-mesh, 648-point k-mesh for the density of states): 39 s on 16 vCPUs (Intel Xeon)."]}}